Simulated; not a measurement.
{"formula": "Sr2GaSnAs", "space_group": "P2_1/m", "property": "Bader charges", "method": {"name": "r²SCAN+rVV10, with Bader's analysis of the density", "program": "our DFT code", "known_error": "In our tests on over 100 crystals, our DFT code's and VASP's mean charges of an element differed by 0.01 e in the median, and by about 0.3 e at most, in perchlorates, where our DFT code's match a calculation with all the electrons."}, "notes": ["A Bader charge is not an oxidation state: in a salt it's usually smaller, and in an alloy it also counts how the atoms share the space.", "Our own script averages the atoms' charges, and gives any maximum of the density on a bond between two like atoms of a non-metal or metalloid to those atoms.", "Electrons between the atoms, as in an electride, count as an atom's unless the density has a maximum there.", "The values leave out spin–orbit coupling."], "caution": "The crystal's structure or ground state is in some doubt; see the notes after the results.", "values": {"mean_charges_e": {"Sr": 1.41, "Ga": -0.15, "Sn": -1.11, "As": -1.57}, "mean_basin_volumes_Å3": {"Sr": 21.6, "Ga": 25.7, "Sn": 48.7, "As": 38.2}}, "structure": {"cell": {"a": 7.629, "b": 4.475, "c": 9.542, "beta": 106.93}, "sites": [["Sr", "2e", 0.1902, 0.25, 0.4003], ["Sr", "2e", 0.2382, 0.25, 0.9747], ["Ga", "2e", 0.51, 0.25, 0.7346], ["Sn", "2e", 0.6895, 0.25, 0.3], ["As", "2e", 0.8339, 0.25, 0.824]], "relaxed_in": "r²SCAN+rVV10", "starting_structure": "a calculated one from the Open Quantum Materials Database"}, "ground_state": {"method": "r²SCAN+rVV10", "program": "our DFT code", "energy_above_hull_meV_per_atom": 49, "magnetic_order": "none"}, "notes_on_the_results": {"notes": ["The remaining notes are on the crystal's structure and ground state.", "The ground state's bands, in r²SCAN+rVV10, touch or overlap only slightly, and that functional can close a real gap."]}, "run_times": {"this_property": ["Our DFT code, r²SCAN+rVV10 single point with Bader charges (10 atoms, 280 k-points): 21 s on 16 vCPUs (AMD EPYC)."]}}